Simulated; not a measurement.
{"formula": "AgCoF4", "space_group": "C2/m", "property": "Bader charges", "method": {"name": "r²SCAN+U (U = 2.3 eV on Co), with Bader's analysis of the density", "program": "our DFT code", "known_error": "In our tests on over 100 crystals, our DFT code's and VASP's mean charges of an element differed by 0.01 e in the median, and by about 0.3 e at most, in perchlorates, where our DFT code's match a calculation with all the electrons."}, "notes": ["Sites are numbered by element in the order of the structure's list, and are given only where an element's atoms differ by 0.05 e or more.", "A Bader charge is not an oxidation state: in a salt it's usually smaller, and in an alloy it also counts how the atoms share the space.", "Our own script averages the atoms' charges, and gives any maximum of the density on a bond between two like atoms of a non-metal or metalloid to those atoms.", "The remaining notes are on the crystal's structure and ground state.", "In our tests on five chlorides and bromides, the gap in r²SCAN with a U was up to 1.5 eV too narrow. We have tested no fluoride, whose gap may be several eV too narrow.", "r²SCAN+U can choose the wrong magnetic order, or give one to a crystal that really has none."], "caution": "The crystal's structure or ground state is in some doubt; see the notes after the results.", "values": {"mean_charges_e": {"Ag": 0.85, "Co": 1.97, "F": -0.71}, "charges_of_unlike_sites_e": {"F1": -0.66, "F2": -0.71, "F3": -0.71, "F4": -0.74}, "mean_basin_volumes_Å3": {"Ag": 18.5, "Co": 7.3, "F": 13.8}}, "structure": {"cell": {"a": 11.753, "b": 3.894, "c": 8.283, "beta": 120.92}, "sites": [["Ag", "4i", 0.1544, -0.5, 0.11], ["Co", "4i", -0.0072, 0, 0.6804], ["F", "4i", 0.1439, 0, 0.2767], ["F", "4i", 0.1378, 0, 0.9327], ["F", "4i", 0.1207, 0, 0.601], ["F", "4i", 0.5055, 0, 0.3097]], "relaxed_in": "r²SCAN+U (U = 2.3 eV on Co)", "starting_structure": "a calculated one from the Alexandria database"}, "ground_state": {"method": "r²SCAN+U", "program": "our DFT code", "energy_above_hull_meV_per_atom": 29, "magnetic_order": "antiferromagnetic"}, "notes_on_the_results": {"notes": ["The remaining notes are on the crystal's structure and ground state.", "The crystal's relaxation moved far from the starting structure.", "The crystal lies 29 meV per atom above another structure of this formula, one built by analogy with a form of AgPdF₄, in space group P2_1/c."]}, "run_times": {"this_property": ["Our DFT code, r²SCAN+U single point with Bader charges (24 atoms, 120 k-points, spin-polarised): 50 s on 16 vCPUs (AMD EPYC)."]}}